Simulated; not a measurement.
{"material": "amorphous SiO₂/largely crystalline HfO₂ with an oxide layer of 75% Al and 25% P", "family": "dipole layers between amorphous silica and largely crystalline hafnia", "design": {"dopant": "Al", "codopant": "P", "share": 25}, "added_cations_1e14_per_cm2": {"Al": 5.44, "P": 1.81}, "method": "Learned potentials made this structure. NEP89 quenched the two films, and PET-MAD relaxed them, and then, with every mass set to 25 u, melted the middle of the stack at 5000 K, held it at 3200 K for 4.5 ps, cooled it to 1400 K in 9 ps and then to 100 K, and relaxed it. r²SCAN at 500 eV (PAW, Γ point, dipole correction) then relaxed it for up to 12 steps, towards 0.12 eV/Å. Atoms tagged 0 stayed where the potentials put them, and those tagged 2 moved as one body. The undoped stacks' and crystalline oxides' values were calculated beforehand in the DFT code, with the same PAW files. A threshold shift is the vacuum step of a blank, which is the same stack with a layer of HfO₂, less this stack's. In trials with P alone, no chain of bonds joined the silica to the hafnia in 3 of 16 cells. The shift of such a cell is that of two separate faces with the oxide between them, and not of a bonded gate stack.", "check_against_measurements": "This method missed its check: for six elements, differences between mean shifts were 0.32 V off, where 0.25 was allowed and predicting no change gives 0.44. That supports a large change's direction, and not its size. The other quantities are unchecked. Measured with Al alone, in other stacks: +40 mV for each 10¹⁴/cm² (Suarez-Segovia et al., IEEE Electron Device Letters), and +0.12 V for 0.56 nm of its oxide (Zheng et al., IEEE Transactions on Electron Devices, 2022). No measured shift was compared for P.", "limits": "There is no silicon channel, gate metal or fixed charge, and the layer was put at the interface by hand. The potentials have no explicit long-range electrostatics. PET-MAD's energies favour large dipoles more than r²SCAN's do, so it probably exaggerates differences between layers. The slab's free faces can set its gap. The melt's height is fixed by an assumed volume for each oxide, which the added thickness mostly repeats.", "note": "This is one small glass. Its step scatters from glass to glass by 0.6 to 1.2 V, depending on the layer, so only the mean of many is a prediction. A state's shares are as the DFT code divides it among the atoms, and another division would give other shares.", "zero_of_the_shifts": "The blank only adds HfO₂ to HfO₂, which should shift nothing, yet its vacuum step lies 0.26 ± 0.05 V from that of the stack with no layer, for an unknown cause. So the zero of these shifts is unsure by about that much, and those from the blank were mostly more negative than the measured ones.", "threshold_shift_of_all_cells_V": {"mean": 0.041, "standard_error": 0.094, "cells": 127, "mean_from_the_stack_with_no_layer": 0.302}, "r2SCAN": {"vacuum_step_hafnia_less_silica_eV": -1.697, "slab_gap_eV": 4.425, "highest_filled_state_shares": {"O": 0.94, "Si": 0.0, "Hf": 0.04, "Al": 0.02, "P": 0.0}, "lowest_empty_state_shares": {"O": 0.39, "Si": 0.0, "Hf": 0.61, "Al": 0.0, "P": 0.0}, "threshold_shift_V": 0.301, "largest_force_left_eV_per_angstrom": 0.097, "dopants": {"Al": {"effective_coordination_number": 4.08, "oxygen_bond_angstrom": 1.778, "share_of_its_oxygens_on_Si": 0.19, "share_of_its_oxygens_on_Hf": 0.67}, "P": {"effective_coordination_number": 3.91, "oxygen_bond_angstrom": 1.545, "share_of_its_oxygens_on_Si": 0.25, "share_of_its_oxygens_on_Hf": 0.5}}, "Si_O_Si_bridges": 44, "oxygens_on_one_Si": 8, "O_O_bonds": 0}, "structure_from_the_learned_potentials": {"cell_angstrom": [10.5, 10.5, 29.0], "elements": "O O Si O Si O O O O O Si Si O O O O O O O Si O O Si O O O O O Si O O O O Si O Si O Si O O Si O O O Si O O O Si O Si Si Si Si Si O O O O O O O O O Si Si Si Si O Si O Si O O O Hf O O O O O O O Hf Hf O O O O O Hf Hf O O O O O O Hf Hf O O Hf O Hf O O Hf Hf O Hf Hf O O Hf O Hf O O Hf O O O O O O Hf O Hf O O Hf O O O Hf O Hf Hf O O Hf Hf O Al P O O O O P Al Al O O O Al Al Al O O O O O O O", "tags": "1110110010000111110001001100101010111010100110110100000000110000011111112122121211122221112122111121111112211221122212222121222211221112112221121111111111111111111111", "positions_angstrom": [[3.11, 3.61, 11.562], [10.246, 4.68, 9.536], [1.196, 0.699, 9.204], [2.556, 7.418, 8.689], [2.427, 2.152, 11.664], [6.702, 2.774, 12.433], [2.048, 0.667, 7.862], [3.734, 3.728, 5.929], [1.271, 9.673, 9.776], [0.396, 8.59, 7.645], [4.088, 7.032, 8.339], [5.14, 9.681, 6.81], [4.251, 5.845, 7.251], [7.814, 1.578, 16.384], [5.755, 10.196, 12.281], [8.85, 4.146, 12.234], [0.323, 7.257, 9.902], [0.997, 5.408, 11.685], [7.866, 5.01, 7.54], [4.957, 4.532, 6.613], [5.914, 10.472, 8.011], [8.238, 10.454, 9.265], [1.022, 4.642, 8.502], [4.654, 8.32, 7.549], [8.626, 2.024, 10.775], [6.475, 8.897, 10.171], [7.579, 8.41, 7.84], [7.849, 2.363, 8.279], [0.888, 1.45, 14.065], [9.134, 9.117, 5.768], [1.292, 2.35, 12.791], [1.551, 3.405, 7.59], [7.166, 4.077, 10.012], [1.189, 8.236, 8.993], [7.808, 0.629, 14.216], [10.34, 5.92, 10.644], [5.792, 7.594, 12.144], [7.139, 3.821, 8.359], [3.476, 6.156, 11.751], [9.204, 5.132, 5.397], [2.486, 5.038, 11.13], [6.347, 9.361, 5.734], [3.873, 10.435, 6.137], [2.302, 4.968, 9.492], [6.669, 8.933, 11.775], [7.524, 7.031, 5.653], [7.047, 5.725, 13.272], [1.792, 1.757, 10.247], [2.306, 0.413, 6.279], [3.662, 8.793, 11.447], [7.704, 5.474, 5.991], [7.001, 9.549, 8.835], [0.225, 5.644, 5.784], [2.143, 3.384, 6.049], [7.676, 8.526, 6.215], [5.615, 3.677, 7.83], [6.231, 4.824, 5.584], [2.024, 1.841, 5.545], [4.83, 6.857, 9.748], [10.271, 1.33, 8.79], [0.423, 7.21, 5.328], [0.58, 5.734, 7.378], [1.295, 9.807, 5.613], [1.266, 4.502, 5.22], [0.193, 8.676, 6.053], [4.453, 7.34, 11.265], [8.56, 5.683, 12.754], [8.752, 1.456, 9.268], [8.997, 6.432, 11.375], [7.789, 3.3, 11.332], [3.79, 9.778, 13.968], [4.148, 10.054, 12.364], [9.149, 6.79, 21.946], [2.093, 5.74, 18.168], [7.4, 9.542, 23.719], [5.652, 8.253, 23.34], [3.853, 0.182, 20.141], [2.154, 4.27, 21.756], [3.741, 8.333, 19.215], [3.903, 1.86, 23.778], [5.712, 4.151, 15.156], [6.418, 3.082, 17.869], [8.126, 3.907, 15.117], [9.156, 3.011, 23.344], [0.401, 0.426, 22.245], [5.657, 4.261, 21.759], [0.405, 1.86, 23.773], [5.555, 0.541, 18.326], [0.259, 0.181, 20.102], [9.473, 2.089, 18.332], [9.15, 8.254, 23.338], [9.207, 9.234, 19.475], [3.897, 9.544, 23.714], [7.401, 7.102, 23.766], [3.985, 2.992, 19.542], [3.822, 0.049, 16.418], [3.969, 5.542, 20.077], [9.519, 4.616, 17.821], [7.401, 5.671, 22.239], [9.171, 3.852, 19.756], [7.408, 10.321, 20.043], [0.452, 2.9, 20.234], [5.478, 9.525, 19.594], [1.867, 0.386, 18.275], [2.101, 9.514, 19.677], [3.898, 7.104, 23.765], [3.901, 4.299, 23.711], [2.136, 4.145, 19.626], [3.573, 1.563, 18.07], [0.397, 9.545, 23.71], [3.9, 5.673, 22.239], [6.7, 2.314, 14.311], [6.229, 8.069, 18.215], [7.405, 1.858, 23.78], [3.902, 0.426, 22.252], [0.403, 4.3, 23.707], [3.867, 6.567, 18.261], [5.655, 9.512, 21.761], [2.152, 6.792, 21.942], [5.656, 3.008, 23.346], [2.154, 1.54, 21.957], [7.47, 2.654, 20.026], [5.651, 6.786, 21.949], [0.683, 8.267, 19.157], [2.149, 9.516, 21.756], [9.154, 4.265, 21.756], [2.154, 3.012, 23.342], [5.654, 1.537, 21.964], [7.42, 1.352, 18.464], [8.568, 10.087, 17.743], [9.152, 1.54, 21.96], [7.403, 0.423, 22.252], [0.332, 5.394, 20.096], [8.827, 7.427, 19.009], [5.223, 5.172, 17.886], [2.15, 8.256, 23.335], [10.423, 7.077, 16.488], [5.829, 4.104, 19.638], [0.4, 5.675, 22.234], [7.406, 4.298, 23.714], [9.145, 9.515, 21.759], [10.454, 6.501, 18.317], [9.324, 3.07, 16.435], [0.402, 7.104, 23.761], [7.998, 10.264, 15.961], [6.165, 7.902, 16.662], [0.127, 2.27, 15.245], [7.45, 5.228, 20.104], [4.757, 7.359, 16.421], [0.06, 0.206, 13.501], [3.744, 0.476, 14.989], [9.266, 7.387, 15.308], [0.626, 1.623, 18.979], [7.241, 6.836, 16.025], [1.778, 2.786, 18.197], [8.162, 9.071, 12.297], [8.977, 10.016, 13.49], [6.995, 5.322, 14.933], [5.223, 3.808, 16.766], [9.388, 6.272, 14.015], [2.353, 1.109, 14.75], [9.002, 9.076, 15.032], [3.472, 0.962, 11.997], [4.909, 1.405, 14.565], [3.884, 2.792, 16.658], [6.505, 9.233, 16.013]]}, "structure_after_r2SCAN": {"cell_angstrom": [10.5, 10.5, 29.0], "elements": "O O Si O Si O O O O O Si Si O O O O O O O Si O O Si O O O O O Si O O O O Si O Si O Si O O Si O O O Si O O O Si O Si Si Si Si Si O O O O O O O O O Si Si Si Si O Si O Si O O O Hf O O O O O O O Hf Hf O O O O O Hf Hf O O O O O O Hf Hf O O Hf O Hf O O Hf Hf O Hf Hf O O Hf O Hf O O Hf O O O O O O Hf O Hf O O Hf O O O Hf O Hf Hf O O Hf Hf O Al P O O O O P Al Al O O O Al Al Al O O O O O O O", "tags": "1110110010000111110001001100101010111010100110110100000000110000011111112122121211122221112122111121111112211221122212222121222211221112112221121111111111111111111111", "positions_angstrom": [[2.924, 3.48, 11.693], [10.231, 4.677, 9.521], [1.159, 0.679, 9.177], [2.556, 7.418, 8.689], [2.254, 2.013, 11.723], [6.632, 2.557, 12.392], [2.048, 0.667, 7.862], [3.734, 3.728, 5.929], [1.26, 9.668, 9.776], [0.396, 8.59, 7.645], [4.088, 7.032, 8.339], [5.14, 9.681, 6.81], [4.251, 5.845, 7.251], [7.52, 1.141, 16.436], [5.605, 10.067, 12.312], [8.761, 3.99, 12.26], [0.3, 7.257, 9.915], [0.943, 5.391, 11.697], [7.866, 5.01, 7.54], [4.957, 4.532, 6.613], [5.914, 10.472, 8.011], [8.239, 10.428, 9.278], [1.022, 4.642, 8.502], [4.654, 8.32, 7.549], [8.629, 1.961, 10.753], [6.394, 8.907, 10.149], [7.579, 8.41, 7.84], [7.849, 2.363, 8.279], [0.715, 1.175, 14.105], [9.134, 9.117, 5.768], [1.087, 2.102, 12.836], [1.551, 3.405, 7.59], [7.129, 4.015, 10.028], [1.189, 8.236, 8.993], [7.657, 0.316, 14.236], [10.299, 5.909, 10.642], [5.749, 7.473, 12.111], [7.139, 3.821, 8.359], [3.485, 5.984, 11.766], [9.204, 5.132, 5.397], [2.414, 4.927, 11.174], [6.347, 9.361, 5.734], [3.873, 10.435, 6.137], [2.287, 4.908, 9.531], [6.563, 8.846, 11.751], [7.524, 7.031, 5.653], [6.926, 5.492, 13.289], [1.678, 1.738, 10.258], [2.306, 0.413, 6.279], [3.572, 8.623, 11.414], [7.704, 5.474, 5.991], [7.001, 9.549, 8.835], [0.225, 5.644, 5.784], [2.143, 3.384, 6.049], [7.676, 8.526, 6.215], [5.615, 3.677, 7.83], [6.231, 4.824, 5.584], [2.024, 1.841, 5.545], [4.813, 6.775, 9.738], [10.245, 1.287, 8.705], [0.423, 7.21, 5.328], [0.58, 5.734, 7.378], [1.295, 9.807, 5.613], [1.266, 4.502, 5.22], [0.193, 8.676, 6.053], [4.403, 7.195, 11.258], [8.452, 5.512, 12.757], [8.748, 1.431, 9.239], [8.928, 6.302, 11.402], [7.721, 3.172, 11.323], [3.582, 9.522, 13.923], [3.993, 9.887, 12.348], [8.806, 6.208, 21.997], [1.757, 5.217, 18.216], [7.056, 8.961, 23.77], [5.309, 7.672, 23.39], [3.519, -0.37, 20.205], [1.811, 3.688, 21.807], [3.427, 7.814, 19.201], [3.56, 1.278, 23.829], [5.496, 3.765, 15.162], [6.112, 2.595, 17.898], [7.909, 3.505, 15.113], [8.813, 2.429, 23.395], [0.058, -0.156, 22.296], [5.314, 3.68, 21.81], [0.062, 1.278, 23.824], [5.212, 0.056, 18.396], [-0.06, -0.346, 20.146], [9.156, 1.587, 18.38], [8.807, 7.673, 23.389], [8.875, 8.73, 19.524], [3.554, 8.962, 23.764], [7.058, 6.52, 23.817], [3.652, 2.468, 19.585], [3.572, -0.341, 16.396], [3.633, 5.021, 20.104], [9.18, 4.124, 17.883], [7.058, 5.089, 22.29], [8.85, 3.302, 19.807], [7.078, 9.806, 20.092], [0.138, 2.354, 20.283], [5.15, 9.018, 19.632], [1.56, -0.123, 18.318], [1.786, 8.992, 19.714], [3.555, 6.522, 23.816], [3.558, 3.718, 23.762], [1.802, 3.615, 19.668], [3.25, 1.103, 18.054], [0.054, 8.963, 23.761], [3.557, 5.091, 22.29], [6.519, 1.965, 14.234], [5.987, 7.656, 18.224], [7.062, 1.276, 23.831], [3.559, -0.156, 22.302], [0.06, 3.719, 23.758], [3.531, 6.035, 18.281], [5.312, 8.931, 21.812], [1.809, 6.211, 21.992], [5.313, 2.426, 23.397], [1.811, 0.958, 22.008], [7.133, 2.123, 20.069], [5.308, 6.204, 22.0], [0.36, 7.745, 19.22], [1.806, 8.934, 21.806], [8.81, 3.683, 21.807], [1.811, 2.43, 23.393], [5.311, 0.955, 22.015], [7.082, 0.85, 18.498], [8.248, 9.607, 17.78], [8.809, 0.959, 22.011], [7.06, -0.159, 22.303], [-0.007, 4.849, 20.152], [8.495, 6.916, 19.114], [4.929, 4.688, 17.925], [1.807, 7.674, 23.386], [10.067, 6.662, 16.605], [5.501, 3.586, 19.671], [0.057, 5.093, 22.285], [7.063, 3.717, 23.765], [8.802, 8.934, 21.81], [10.116, 5.999, 18.395], [9.028, 2.612, 16.485], [0.059, 6.523, 23.812], [7.713, 9.86, 15.985], [5.898, 7.473, 16.681], [-0.104, 1.93, 15.293], [7.115, 4.689, 20.159], [4.508, 6.889, 16.457], [-0.055, -0.116, 13.574], [3.545, 0.171, 14.991], [8.987, 7.045, 15.38], [0.305, 1.093, 19.013], [7.012, 6.438, 16.038], [1.438, 2.282, 18.223], [8.054, 8.92, 12.273], [8.864, 9.712, 13.559], [6.78, 4.932, 14.903], [4.978, 3.362, 16.758], [9.27, 6.045, 14.034], [2.188, 0.871, 14.772], [8.779, 8.738, 15.077], [3.29, 0.795, 12.02], [4.738, 1.084, 14.628], [3.585, 2.408, 16.714], [6.224, 8.805, 16.008]]}, "run_times": ["melt and quench of 2 cells with the learned potential PET-MAD, 64 runs (166 atoms): 2,057 to 5,194 s each on 4 vCPUs (AMD EPYC, Intel Xeon).", "r²SCAN relaxation, 127 runs (166 atoms): 99 to 726 s each on 16 vCPUs (AMD EPYC, Intel Xeon).", "HSE06 single point, 4 runs (166 atoms): 439 to 823 s each on 16 vCPUs (AMD EPYC, Intel Xeon)."]}